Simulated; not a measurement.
{"formula": "ZrPdCuAl", "space_group": "F-43m", "property": "optical response and colour of a metal", "method": {"name": "r²SCAN", "program": "dft", "known_error": "In our tests on 21 metals, its reflectance near 633 nm missed the measured one by 4 percentage points in the median, but by 19 to 28 in copper, TiN and AuAl₂, and in an earlier test by 38 in VN."}, "notes": ["The spectrum is that of independent particles, without local fields or spin–orbit coupling. The free electrons' damping isn't calculated, but taken as 0.1 eV. The transitions between bands are smeared by 0.1 eV, and their lifetimes, which would smooth peaks and dips, are left out.", "A reflectance is a flat surface's at normal incidence, and the colour is that of its mirror reflection in daylight. They and ε are means over polarisations. The film is free-standing and has that mean ε, and the sunlight is AM1.5G. The sphere is far smaller than the wavelength, and a value for a range is a mean over photon energy. The dip is the lowest clear local minimum from 390 to 750 nm, and its place is only rough.", "r²SCAN puts the filled d bands of Cu too high, so any transitions from them begin too low, in a true metal by some tenths of an eV.", "The lowest plasmon is taken as the first energy at which ε₁ rises through zero with an ε₂ under 2, or under 5 if that zero is sharp. The strongest peak of energy loss can lie far higher. Over 8 eV ε₁ often grazes zero, so the plasmon can be many eV wide, and another zero could have counted. Its energy hasn't been tested against measurement."], "values": {"unscreened_plasma_energy_of_free_electrons_eV": 3.84, "lowest_plasmon_eV": 14.74, "interband_onset_eV": 0.42, "reflectance_percent": {"450 nm": 39, "550 nm": 40, "633 nm": 48, "650 nm": 51}, "permittivity_at_633_nm": {"ε1": -1.1, "ε2": 13}, "dip_in_reflectance": {"wavelength_nm": 420, "reflectance_percent": 35}, "interband_ε2": {"0.5 eV": 5.7, "0.75 eV": 36, "1 eV": 36, "1.25 eV": 29, "1.5 eV": 24, "2 eV": 12, "3 eV": 9.6, "5 eV": 13}, "plasmonic_quality_−ε1/ε2_at_633_nm": 0.08, "colour_CIELAB": {"L*": 71, "a*": 3, "b*": 3, "C*": 4}, "sunlight_absorbed_by_an_opaque_piece_percent": 49, "daylight_through_a_10_nm_film_percent": 36, "absorption_of_a_small_sphere_in_water_um2_per_um3": {"400 to 700 nm": 16, "700 to 1350 nm": 5.5}, "mean_interband_ε2_from_800_to_2500_nm": 29}, "structure": {"cell": {"a": 6.324}, "sites": [["Zr", "4a", 0, 0, 0], ["Pd", "4c", 0.25, 0.25, 0.25], ["Cu", "4d", 0.75, 0.75, 0.75], ["Al", "4b", 0.5, 0.5, 0.5]], "relaxed_in": "r²SCAN", "starting_structure": "a calculated one from the Alexandria database"}, "ground_state": {"method": "r²SCAN", "program": "dft", "energy_above_hull_meV_per_atom": 14, "magnetic_order": "none"}, "notes_on_the_results": {"notes": ["The mean ε₁ first rises through zero at 0.52 eV, but with an ε₂ of 18 that is too damped to count as a plasmon. The lowest zero that is sharp, or has little loss, is the plasmon at 14.74 eV.", "Up to 8 eV, the mean ε₂ of the transitions between bands has local peaks of 38 at 0.9 eV, 17 at 3.7 eV and 15 at 4.7 eV. It first reaches 1 at 0.42 eV. A clear window, in which it stays under 1 just above the plasmon, is looked for only where the plasmon lies under 5 eV.", "Between 0.5 and 5 eV, a small sphere of it in water absorbs with its most prominent peak at 2.76 eV, where its cross-section for each volume is 20 μm² per μm³ and ε is 3.0 + 10i. By 5 eV that cross-section has risen further, to 39. The sphere's plasmon needs ε₁ near −3.5 and a small ε₂."]}, "run_times": {"this_property": ["r²SCAN single point with independent-particle optics (4 atoms, 1,024 k-points, 57 bands, k·p interpolation between the k-points): 26 s on 4 vCPUs (AMD EPYC)."]}}